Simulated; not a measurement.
{"formula": "Y8Ru", "space_group": "P-62m", "property": "magnetic moments under pressure", "method": {"name": "r²SCAN, from cells of slightly less and more volume with the shape and atoms relaxed, at 0 K", "program": "dft", "known_error": "In our tests of r²SCAN on three strongly magnetic metals, the net moment's fall with pressure was within 12% of the measured one in two of them, but three times too small in YFe₂, and in 29 crystals whose d ln m/d ln V was 1 or more, another meta-GGA found no magnetic order in half, and typically differed by a factor of two in the rest."}, "caution": "Some of these results are doubtful; see the notes after them.", "structure": {"cell": {"a": 9.157, "c": 3.735}, "sites": [["Y", "2c", "1/3", "2/3", 0], ["Y", "3f", 0.2363, 0, 0], ["Y", "3g", 0.6168, 0, 0.5], ["Ru", "1b", 0, 0, 0.5]], "relaxed_in": "r²SCAN", "starting_structure": "a calculated one from the Open Quantum Materials Database"}, "values": {"log_moment_slope_with_log_volume": 2.82, "hydrostatic_bulk_modulus_GPa": 43.2}, "ground_state": {"method": "r²SCAN", "program": "dft", "energy_above_hull_meV_per_atom": 72, "magnetic_order": "antiferromagnetic"}, "notes_on_the_results": {"notes": ["With 2% less and more volume (steps of 0.02 in ln V), and the shape and atoms relaxed, in the same magnetic order, the pressure changes by +0.90 and −0.83 GPa, which is a bulk modulus of 43.2 GPa. Each 1% of volume changes a by 0.37% and c by 0.25%.", "The integral of the spin density's size, which is 0.32 μB per atom, changes by −5.86% when squeezed and by +5.41% when stretched, so d ln m/d ln V is 2.82.", "Its elastic constants didn't settle whether the structure is mechanically stable, and these results are for it with its symmetry kept.", "The remaining notes are on the crystal's structure and ground state.", "DFT often gives a metal weak moments that the real one lacks, so this one's may not be real.", "In its magnetic order, a distortion strains the crystal by up to 0.4% and shifts atoms by up to 0.07 Å, which is averaged out in the structure that is given."]}, "run_times": {"this_property": ["r²SCAN relaxation in a fixed cell, 8 runs (18 atoms, 160 k-points, spin-polarised): from 64 s (2 steps) to 7.9 min (4 steps) on 16 vCPUs, summing to 29 min."]}}